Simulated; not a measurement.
{"material": "Pm-3n V₃Sb(110) on P6₃/mmc RhTe(10-10)", "family": "joints between two conductors", "design": {"substrate": "RhTe", "film": "V3Sb", "fit": 1}, "method": "One abrupt interface between two stoichiometric slabs in vacuum, at 0 K, with the film strained to the substrate. Indices are on the axes of each space group's standard setting. Each crystal was relaxed beforehand in r²SCAN+rVV10 in VASP. The learned potential PET-MAD ranked its faces and endings, and with D3 chose the arrangement, and but for magnetic metals and some other magnets set the film's thinning and inner displacements and each slab's far face, which DFT holds as they are. r²SCAN+rVV10 in our DFT code (PAW, 480 eV, dipole correction) relaxed up to 6 Å on each side of the interface, and the same atoms of each slab alone, for up to three pairs of endings. The values are those of the pair with the highest work of separation less the cost of its two cuts, which is the potential's less what the bare slabs gain in DFT.", "check_against_measurements": {"summary": "The works were compared with published values for 30 pairs. The 6 pairs of solid elements, whose values rest on estimated surface energies, were 0.27 J/m² off (root mean square), but the 24 of a metal on a carbide, nitride or boride, mostly measured as liquid drops and then raised by 28% (the median by which the solid metals' calculated surface energies exceed their liquids' measured surface tensions), were 1.3 J/m² too high on average, and their differences hardly beat predicting none (1.15 against 1.26 J/m²). The work functions of 41 faces, nearly all of elements, were 0.31 eV off, and 0.11 eV too low on average. Works between other compounds, and the distance, are unchecked. About a fifth of the library was added after this comparison: most of its magnets, ordered alloys and semimetals, every crystal of over 24 atoms, and those with Pr, Nd or a noble gas.", "properties": {"work of separation": {"bar": "missed, with an error in a change of 1.18 J/m², against a bar of 0.45 and 1.44 for predicting no change", "least_change_taken_as_resolved": "1.45 J/m²"}, "contact potential": {"bar": "missed, with an error in a change of 0.41 eV, against a bar of 0.30 and 0.82 for predicting no change", "least_change_taken_as_resolved": "0.45 eV"}}}, "warnings": ["Nothing tests how far the two crystals would react in time, or whether this interface could be grown. Other faces, endings or oxygen contents can give very different values."], "caution": "Some of these results are doubtful; see the notes after them.", "substrate": {"formula": "RhTe", "space_group": "P6_3/mmc", "lattice_lengths_A": [4.006, 4.006, 5.693], "face": "(10-10)", "cells_in_the_ending": 1, "outer_planes_before_relaxing": "Te, Rh₂ at 1.2 Å, Te at 2.3 Å", "on_the_relaxed_bare_face": "each element's outermost atom lies at a depth of 0.0 Å for Te and 1.2 Å for Rh", "bare_work_function_eV": 4.79}, "film": {"formula": "V3Sb", "space_group": "Pm-3n", "lattice_lengths_A": [4.899, 4.899, 4.899], "face": "(110)", "cells_in_the_ending": 1, "outer_planes_before_relaxing": "V₂, V₂ at 0.9 Å, V₂ at 1.7 Å, Sb₂ at 2.6 Å", "on_the_relaxed_bare_face": "each element's outermost atom lies at a depth of 0.0 Å for V and 2.5 Å for Sb", "note": "The lattice lengths are the unstrained crystal's, and the bare levels the strained film's.", "bare_work_function_eV": 3.87}, "fit": "2 cells of V₃Sb(110) on 3 of RhTe(10-10), with [1-10] along [1-21-3], in 68.4 Å² and 112 atoms; the film is strained by +0.7% and +0.1% in the plane and −0.2% along its normal", "values": {"work_of_separation_J_per_m2": 4.13, "shortest_distance_across_A": 2.44, "contact_potential_eV": -0.93}, "standard_errors": {}, "definitions": {"work_of_separation_J_per_m2": "The energy to part the interface into two relaxed slabs, with the film still strained.", "shortest_distance_across_A": "The shortest distance between an atom of the substrate and one of the film.", "contact_potential_eV": "The film's work function less the substrate's, on the bare faces that join."}, "search": ["the learned potential PET-MAD, with D3's dispersion, relaxed 30 placings of 3 pairs of endings, and has a work of separation of 4.48 J/m² for this one", "RhTe ends, before relaxing and in one cell of its face, in Te, Rh₂ at 1.2 Å, Te at 2.3 Å", "V₃Sb ends, before relaxing and in one cell of its face, in V₂, V₂ at 0.9 Å, V₂ at 1.7 Å, Sb₂ at 2.6 Å"], "other_endings": [], "bonding": "shortest distance across 2.44 Å (V–Rh, the film's atom first); contacts within 1.17 times their covalent radii and 0.7 Å of both atoms' shortest: V–Rh 26.3 per nm² at 2.44–2.97 Å, V–Te 26.3 per nm² at 2.59–3.00 Å", "structure": {"cell_A": [[4.006, 5.693, 0.0], [-8.012, 5.693, 0.0], [0.0, 0.0, 40.32]], "symbols": "Te Rh Rh Te Te Rh Rh Te Te Rh Rh Te Te Rh Rh Te Te Rh Rh Te Te Rh Rh Te Te Rh Rh Te Te Rh Rh Te Te Rh Rh Te Te Rh Rh Te Te Rh Rh Te Te Rh Rh Te Sb Sb V V V V V V Sb Sb V V V V V V Sb Sb V V V V V V Sb Sb V V V V V V Sb Sb V V V V V V Sb Sb V V V V V V Sb Sb V V V V V V Sb Sb V V V V V V", "substrate_atoms": 48, "positions_from_the_learned_potential_A": [[-4.01, 7.11, 6.81], [-2.01, 5.74, 8.05], [-2.0, 8.49, 8.05], [-4.01, 4.27, 9.0], [-2.0, 7.12, 10.27], [-0.0, 5.69, 11.35], [-4.01, 2.85, 11.36], [-2.0, 9.96, 12.53], [-4.01, 7.12, 13.69], [-2.06, 5.67, 14.81], [-1.91, 8.59, 14.86], [-4.03, 4.36, 16.14], [-1.86, 7.04, 16.94], [-4.5, 5.27, 18.8], [-3.84, 7.98, 18.32], [-1.83, 8.93, 19.72], [-0.0, 1.42, 6.81], [-6.01, 5.74, 8.05], [-6.01, 8.49, 8.05], [-4.01, 9.96, 9.0], [-6.01, 7.12, 10.27], [-4.01, 5.69, 11.35], [-4.01, 8.54, 11.36], [2.0, 4.27, 12.53], [0.0, 1.42, 13.69], [-6.06, 5.68, 14.95], [-5.98, 8.48, 14.92], [-4.0, 9.8, 16.13], [-6.15, 7.0, 17.35], [-5.84, 7.43, 20.0], [-0.32, 1.99, 19.0], [2.23, 5.69, 19.8], [-0.0, 7.11, 6.81], [2.0, 5.74, 8.05], [-2.0, 2.79, 8.05], [-0.0, 4.27, 9.0], [2.0, 7.12, 10.27], [-4.01, 11.38, 11.35], [0.0, 2.85, 11.36], [-2.0, 4.27, 12.53], [0.0, 7.12, 13.69], [2.04, 5.64, 14.81], [-2.04, 2.88, 14.83], [0.04, 4.27, 15.97], [-1.96, 1.49, 16.96], [0.11, 5.82, 18.2], [-3.14, 2.68, 19.05], [-1.77, 4.72, 19.69], [-5.82, 7.42, 33.51], [2.17, 5.98, 33.51], [-0.3, 2.46, 32.61], [-7.35, 5.25, 32.61], [2.18, 3.86, 31.73], [0.18, 5.28, 31.72], [-1.29, 1.05, 30.94], [-6.36, 6.66, 30.94], [-3.83, 10.26, 30.03], [0.18, 3.14, 30.03], [1.67, 5.27, 29.21], [-5.32, 8.14, 29.21], [0.18, 1.01, 28.34], [-1.82, 2.43, 28.33], [0.68, 3.86, 27.47], [-4.33, 9.55, 27.47], [-5.83, 7.41, 26.61], [2.18, 5.99, 26.61], [-0.33, 2.43, 25.78], [-7.33, 5.28, 25.77], [2.18, 3.86, 24.91], [0.18, 5.28, 24.9], [-1.32, 0.99, 24.02], [-6.35, 6.69, 24.03], [-3.82, 10.25, 23.2], [0.14, 3.14, 23.22], [1.63, 5.23, 22.35], [-5.34, 8.14, 22.35], [0.18, 1.0, 21.52], [-1.81, 2.42, 21.4], [0.61, 3.68, 20.63], [-4.34, 9.38, 20.65], [-1.81, 4.57, 33.51], [-1.83, 8.83, 33.51], [-4.31, 5.31, 32.61], [-3.35, 2.41, 32.61], [-1.82, 6.7, 31.73], [-3.83, 8.13, 31.72], [-5.3, 3.9, 30.94], [-2.36, 3.82, 30.94], [0.18, 7.42, 30.03], [-3.83, 5.99, 30.03], [-2.33, 8.12, 29.21], [-1.31, 5.29, 29.21], [-3.83, 3.86, 28.34], [-5.83, 5.28, 28.33], [-3.32, 6.7, 27.47], [-0.33, 6.7, 27.47], [-1.82, 4.57, 26.61], [-1.82, 8.84, 26.61], [-4.33, 5.28, 25.77], [-3.32, 2.44, 25.77], [-1.82, 6.71, 24.91], [-3.82, 8.13, 24.91], [-5.32, 3.87, 24.02], [-2.34, 3.87, 24.02], [0.19, 7.43, 23.21], [-3.81, 6.01, 23.21], [-2.32, 8.11, 22.28], [-1.3, 5.3, 22.28], [-3.8, 3.9, 21.49], [-5.82, 5.33, 21.48], [-3.4, 6.7, 20.62], [-0.26, 6.81, 20.66]], "relaxed_positions_A": [[-4.01, 7.11, 6.81], [-2.01, 5.74, 8.05], [-2.0, 8.49, 8.05], [-4.01, 4.27, 9.0], [-2.0, 7.12, 10.27], [-0.0, 5.69, 11.35], [-4.01, 2.85, 11.36], [-2.0, 9.96, 12.53], [-4.01, 7.12, 13.69], [-2.0, 5.66, 14.78], [-1.92, 8.58, 14.87], [-4.04, 4.35, 16.08], [-1.89, 7.03, 16.93], [-4.48, 5.29, 18.94], [-3.86, 7.93, 18.33], [-1.87, 8.95, 19.72], [-0.0, 1.42, 6.81], [-6.01, 5.74, 8.05], [-6.01, 8.49, 8.05], [-4.01, 9.96, 9.0], [-6.01, 7.12, 10.27], [-4.01, 5.69, 11.35], [-4.01, 8.54, 11.36], [2.0, 4.27, 12.53], [0.0, 1.42, 13.69], [-5.97, 5.69, 14.81], [-5.97, 8.48, 15.01], [-4.01, 9.85, 16.14], [-6.12, 6.99, 17.36], [-5.9, 7.44, 19.99], [-0.48, 2.12, 19.12], [2.27, 5.64, 19.78], [-0.0, 7.11, 6.81], [2.0, 5.74, 8.05], [-2.0, 2.79, 8.05], [-0.0, 4.27, 9.0], [2.0, 7.12, 10.27], [-4.01, 11.38, 11.35], [0.0, 2.85, 11.36], [-2.0, 4.27, 12.53], [0.0, 7.12, 13.69], [2.04, 5.67, 14.82], [-2.15, 2.9, 14.79], [0.08, 4.28, 16.03], [-1.94, 1.59, 16.94], [0.19, 6.0, 18.16], [-3.17, 2.79, 19.08], [-1.68, 4.79, 19.68], [-5.83, 7.45, 33.58], [2.16, 6.01, 33.57], [-0.31, 2.49, 32.67], [-7.37, 5.28, 32.67], [2.17, 3.88, 31.79], [0.17, 5.31, 31.78], [-1.31, 1.08, 31.01], [-6.38, 6.69, 31.01], [-3.84, 10.29, 30.1], [0.16, 3.17, 30.1], [1.66, 5.3, 29.27], [-5.33, 8.16, 29.27], [0.17, 1.04, 28.4], [-1.84, 2.46, 28.4], [0.67, 3.89, 27.53], [-4.34, 9.58, 27.53], [-5.84, 7.44, 26.67], [2.17, 6.02, 26.67], [-0.35, 2.45, 25.82], [-7.34, 5.31, 25.81], [2.16, 3.89, 24.94], [0.17, 5.32, 24.94], [-1.34, 1.03, 24.08], [-6.34, 6.71, 24.08], [-3.84, 10.27, 23.22], [0.13, 3.17, 23.27], [1.61, 5.28, 22.36], [-5.36, 8.16, 22.4], [0.15, 1.02, 21.54], [-1.83, 2.45, 21.45], [0.65, 3.68, 20.68], [-4.34, 9.36, 20.68], [-1.83, 4.6, 33.58], [-1.84, 8.86, 33.57], [-4.32, 5.34, 32.67], [-3.36, 2.43, 32.67], [-1.84, 6.73, 31.79], [-3.84, 8.15, 31.78], [-5.31, 3.93, 31.01], [-2.37, 3.85, 31.01], [0.17, 7.44, 30.1], [-3.84, 6.02, 30.1], [-2.35, 8.15, 29.27], [-1.33, 5.32, 29.27], [-3.84, 3.89, 28.4], [-5.84, 5.31, 28.4], [-3.33, 6.73, 27.53], [-0.34, 6.73, 27.53], [-1.84, 4.6, 26.67], [-1.84, 8.87, 26.67], [-4.35, 5.3, 25.8], [-3.33, 2.47, 25.81], [-1.82, 6.74, 24.95], [-3.83, 8.15, 24.94], [-5.32, 3.89, 24.07], [-2.35, 3.9, 24.07], [0.18, 7.47, 23.23], [-3.81, 6.03, 23.24], [-2.34, 8.14, 22.31], [-1.29, 5.33, 22.31], [-3.79, 3.93, 21.49], [-5.82, 5.38, 21.51], [-3.41, 6.7, 20.63], [-0.23, 6.88, 20.64]], "largest_force_eV_per_A": 0.051}, "notes_on_the_results": {"warnings": ["The joined cell has rearranged, moving an atom of Rh in RhTe by 3.2 Å, and another search could end elsewhere."]}, "run_times": ["structure search with the learned potential PET-MAD and D3 (112 atoms): 377 s on 16 vCPUs (AMD EPYC).", "r²SCAN+rVV10 relaxation of a slab in our DFT code, 3 runs (48 to 112 atoms): 145 to 297 s each on 16 vCPUs (Intel Xeon).", "r²SCAN+rVV10 single point of a slab in our DFT code, 3 runs (48 to 112 atoms): 104 to 446 s each on 16 vCPUs (Intel Xeon)."]}